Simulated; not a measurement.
{"formula": "Li2W2O7", "space_group": "P-1", "property": "lattice thermal conductivity", "of": {"temperature_K": 600}, "method": {"name": "the phonons' Boltzmann equation with three-phonon, four-phonon and isotope scattering, and wave-like tunnelling between branches, on forces from r²SCAN", "program": "The DFT code, phono3py 4.13 and FourPhonon 1.3, with our own scripts for the force constants", "known_error": "In our test of r²SCAN near 300 K on 7 crystals with such strongly damped phonons, it was typically a factor of 1.4 from the measured value, and mostly too low."}, "notes": ["The conductivity is a mean over directions, for the perfect lattice as it is at 0 K, whether or not that survives to this temperature.", "The force constants were fitted to the forces in 142 randomly displaced supercells, with Born charges found by perturbation theory with r²SCAN.", "The strongest bonds set the cubic forces' share, which says little of a loosely held atom.", "The carriers' medians are weighted by the heat that each mode carries, and that of the free path needn't be the product of the other two. These medians follow whichever modes still carry the heat, so more scattering can raise them.", "Branches are counted from the lowest at each wavevector.", "The phonons' mesh has 315 wavevectors, and a listed mode's share of the heat is that of all its equivalent wavevectors together. The modes nearest Γ also stand for the longer waves that the mesh misses, so their shares, and those of the lowest frequencies, depend on the mesh.", "Tunnelling between branches is in the conductivity, and is left out of the shares of the heat and of the medians.", "An element's sites are numbered in the order in which the structure lists them.", "Wavevectors q are in the reciprocal axes of the conventional cell.", "The values leave out spin–orbit coupling.", "The remaining notes are on the crystal's structure and ground state.", "In a wide-gap oxide of Ti, V, Nb, Ta, Mo or W, the gap in r²SCAN is typically 0 to 15% below the measured edge of absorption, by our tests."], "caution": "Some of these results are doubtful; see the notes after them.", "structure": {"cell": {"a": 5.06, "b": 7.05, "c": 8.33, "alpha": 69.66, "beta": 77.45, "gamma": 84.83}, "sites": [["Li", "2i", 0.1409, 0.5024, 0.2667], ["Li", "2i", 0.3094, 0.2393, 0.9046], ["W", "2i", 0.1873, 0.9508, 0.3354], ["W", "2i", 0.3017, 0.7465, 0.822], ["O", "2i", 0.0497, 0.1065, 0.1323], ["O", "2i", 0.0798, 0.7119, 0.3679], ["O", "2i", 0.1789, 0.5216, 0.8201], ["O", "2i", 0.1801, 0.9144, 0.5749], ["O", "2i", 0.353, 0.2523, 0.2999], ["O", "2i", 0.3554, 0.6868, 0.0362], ["O", "2i", 0.4608, 0.0622, 0.766]], "relaxed_in": "r²SCAN", "starting_structure": "a measured one from the Crystallography Open Database"}, "values": {"conductivity_W_per_m_K": 2.3, "conductivity_by_axis_W_per_m_K": {"a": 3.0, "b": 1.7, "c": 2.2}, "isotopically_pure_conductivity_W_per_m_K": 2.3, "conductivity_in_100_nm_grains_W_per_m_K": 1.9, "conductivity_by_axis_within_one_100_nm_grain_W_per_m_K": {"a": 2.4, "b": 1.4, "c": 1.8}, "frequency_below_which_heat_is_carried_in_100_nm_grains_cm-1": {"50%": 45, "90%": 229}, "percent_of_heat_by_the_lowest_three_branches_in_100_nm_grains": 77, "lattice_thermal_diffusivity_mm2_per_s": 0.75, "isochoric_heat_capacity_MJ_per_m3_K": 3.03, "heat_carriers": {"median_free_path_nm": 22, "median_speed_km_per_s": 2.3, "median_lifetime_ps": 8.4, "percent_of_heat_capacity_that_carries_half_the_heat": 0.51}, "frequency_below_which_heat_is_carried_cm-1": {"50%": 41, "90%": 168}, "percent_of_heat_by_frequency_cm-1": {"0 to 50": 68, "50 to 100": 21, "100 to 150": 1, "150 to 200": 2, "200 to 250": 2, "250 to 300": 1, "300 to 350": 1, "over 350": 5}, "percent_of_heat_by_branch": {"1": 29, "2": 33, "3": 20, "4": 2, "5": 2, "6": 1, "7 to 66": 12}, "modes_that_carry_the_most_heat": [{"branch": 3, "at": "q = (1/9, 0, 0)", "equivalent_wavevectors": 2, "frequency_cm-1": 34, "speed_km_per_s": 4.4, "lifetime_ps": 17, "percent_of_heat": 3.2}, {"branch": 2, "at": "q = (0, 0, 1/5)", "equivalent_wavevectors": 2, "frequency_cm-1": 22, "speed_km_per_s": 3.0, "lifetime_ps": 32, "percent_of_heat": 3.2}, {"branch": 2, "at": "q = (0, 1/7, 0)", "equivalent_wavevectors": 2, "frequency_cm-1": 18, "speed_km_per_s": 2.6, "lifetime_ps": 42, "percent_of_heat": 2.6}, {"branch": 2, "at": "q = (1/9, 0, 0)", "equivalent_wavevectors": 2, "frequency_cm-1": 20, "speed_km_per_s": 2.7, "lifetime_ps": 33, "percent_of_heat": 2.5}, {"branch": 1, "at": "q = (0, 0, 1/5)", "equivalent_wavevectors": 2, "frequency_cm-1": 21, "speed_km_per_s": 2.5, "lifetime_ps": 33, "percent_of_heat": 2.3}, {"branch": 1, "at": "q = (0, 1/7, 0)", "equivalent_wavevectors": 2, "frequency_cm-1": 15, "speed_km_per_s": 2.0, "lifetime_ps": 54, "percent_of_heat": 2.0}, {"branch": 3, "at": "q = (1/9, 0, 1/5)", "equivalent_wavevectors": 2, "frequency_cm-1": 45, "speed_km_per_s": 4.3, "lifetime_ps": 10, "percent_of_heat": 1.9}, {"branch": 1, "at": "q = (1/9, 0, 1/5)", "equivalent_wavevectors": 2, "frequency_cm-1": 21, "speed_km_per_s": 3.0, "lifetime_ps": 21, "percent_of_heat": 1.9}], "heat_capacity_weighted_anharmonic_linewidth_percent_of_frequency": 6.3, "that_linewidth_without_four_phonon_scattering_percent": 4.1, "cubic_forces_at_classical_thermal_displacements_percent_of_harmonic": 21, "four_phonon_percent_of_heat_carrying_phonons_scattering": 15, "tunnelling_percent_of_conductivity": 25}, "ground_state": {"method": "r²SCAN", "program": "dft", "energy_above_hull_meV_per_atom": 0, "magnetic_order": "none"}, "notes_on_the_results": {"notes": ["The conductivity would be 14% higher without four-phonon scattering, and unchanged in the relaxation-time approximation.", "Our own correction for the longest sound waves, which phono3py's mesh samples poorly, gives 13% of the conductivity.", "The grains' walls are taken to scatter every phonon. The conductivity in grains includes 0.57 W/(m K) of tunnelling, which was calculated again with the walls' scattering added to the modes' widths. The values by axis within one grain include tunnelling.", "Tunnelling isn't calculated again for the mean values without four-phonon scattering and with one isotope of each element, but is held at 0.57 W/(m K).", "By the fitted force constants, the lowest optical mode at Γ is 70 cm⁻¹, with 75% of its kinetic energy on W (51% on W2 and 24% on W1) and 24% on O; and the lowest mode of the waves that double the cell, at q = (0, 1/2, 1/2), is 28 cm⁻¹, with 76% of its kinetic energy on W (39% on W1 and 37% on W2) and 22% on O. Under 40 cm⁻¹ the fit can be off by tens of cm⁻¹, and can hide a weak instability. A mode can be low because its atoms are heavy, so these shares needn't show which atom is held most loosely.", "At 600 K its phonons are strongly damped. Heat then also shifts their frequencies, which is left out, and can change the value by a third or more.", "A separate calculation of its harmonic spectrum, by frozen waves, found no imaginary mode at its own wavevectors."]}, "run_times": {"this_property": ["Drawing of randomly displaced supercells: 4 s on 4 vCPUs (AMD EPYC).", "r²SCAN single point, 132 runs: from 6 s (88 atoms, 4 k-points) to 24 s (110 atoms, 2×2×2 k-mesh) on 16 vCPUs (AMD EPYC), summing to 25 min.", "r²SCAN single point, 14 runs: from 14 s to 22 s (both of those: 66 atoms, 4 k-points) on 4 vCPUs (AMD EPYC), summing to 4.2 min.", "r²SCAN DFPT permittivity and Born charges with their ground state (22 atoms, 45 k-points, further k-points of its own for the field's response): 42 s on 4 vCPUs (Intel Xeon 6975P-C).", "phono3py and FourPhonon, phonon Boltzmann transport with three-phonon scattering and randomly sampled four-phonon processes, after a fit of force constants to given forces (22 atoms, 315 three-phonon q-points): 18 min on 16 vCPUs (Intel Xeon).", "Together these used 12 vCPU-hours."]}}